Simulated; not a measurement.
{"formula": "KTi2F7", "space_group": "P2/m", "property": "lattice thermal conductivity", "of": {"temperature_K": 300}, "method": {"name": "harmonic phonons by finite displacements in r²SCAN+U", "program": "Our DFT code for the forces and phonopy 4.13 for the interpolation, with our own scripts for the force constants and sums", "known_error": "In our tests of r²SCAN, 11 of 136 crystals with a measured structure had an imaginary mode, and in 7 crystals whose lowest mode was at 20i to 73i cm⁻¹, VASP's lay within 9 cm⁻¹ of it."}, "notes": ["Wavevectors q are in the reciprocal axes of the conventional cell.", "The remaining notes are on the crystal's structure and ground state.", "In our tests on five chlorides and bromides, the gap in r²SCAN with a U was up to 1.5 eV too narrow. We have tested no fluoride, whose gap may be several eV too narrow.", "r²SCAN+U can choose the wrong magnetic order, or give one to a crystal that really has none.", "A U can give moments to a compound with one d electron that really has none, as it does the metal SrVO₃, and VO₂, whose ions really pair.", "With a U, an order of the d orbitals can distort a crystal far more than it really does."], "caution": "Some of these results are doubtful; see the notes after them.", "structure": {"cell": {"a": 6.02, "b": 4.002, "c": 6.183, "beta": 116.64}, "sites": [["K", "1a", 0, 0, 0], ["Ti", "2n", 0.3085, 0.5, 0.6955], ["F", "1h", 0.5, 0.5, 0.5], ["F", "2m", 0.2975, 0, 0.6996], ["F", "2n", 0.0339, 0.5, 0.3296], ["F", "2n", 0.3374, 0.5, 0.0549]], "relaxed_in": "r²SCAN+U (U = 1.4 eV on Ti)", "starting_structure": "a calculated one from the Materials Project"}, "values": {"conductivity_W_per_m_K": null}, "ground_state": {"method": "r²SCAN+U", "program": "our DFT code", "energy_above_hull_meV_per_atom": 3, "magnetic_order": "antiferromagnetic"}, "notes_on_the_results": {"notes": ["No conductivity was calculated, since the Boltzmann equation needs every phonon to be real.", "There are imaginary modes at 4 of the 8 wavevectors that were calculated. The lowest calculated mode is 158i cm⁻¹ at q = (1/2, 1/2, 0). It has 89% of its kinetic energy on F. F moves furthest. So the crystal would distort at 0 K, unless zero-point motion prevents it. Heat can make such a structure stable, which harmonic phonons can't show.", "Its d or f orbitals are ordered, and how its modes split depends on which of their states the search found.", "The remaining notes are on the crystal's structure and ground state.", "The crystal's relaxation began in space group Cmmm with 10 atoms in the primitive cell, and didn't keep that symmetry."]}, "run_times": {"this_property": ["Our DFT code, r²SCAN+U single point, 98 runs (spin-polarised): from 18 s (20 atoms, 96 k-points) to 89 s (40 atoms, 48 k-points) on 16 vCPUs, summing to 77 min.", "Our DFT code, PBEsol+U single point, 4 runs (20 atoms, spin-polarised): from 9 s (24 k-points, light settings) to 18 s (32 k-points) on 4 vCPUs (AMD EPYC), summing to 50 s.", "Our DFT code, PBEsol+U single point (20 atoms, 144 k-points, spin-polarised): 15 s on 16 vCPUs (Intel Xeon).", "Our DFT code, PBEsol+U search for the lowest filling of the orbitals, 2 runs (20 atoms, 12 k-points, spin-polarised, light settings): 8 to 97 s each on 4 vCPUs (AMD EPYC).", "Our DFT code, PBEsol+U relaxation (20 atoms, 32 k-points, spin-polarised, 7 steps): 14 s on 16 vCPUs (AMD EPYC).", "Our DFT code, PBEsol+U single point with band energies, 3 runs (20 atoms, 144 k-points, spin-polarised): from 11 s (bands at 10 k-points) to 17 s (bands at 78 k-points) on 16 vCPUs (AMD EPYC), summing to 42 s.", "Our DFT code, PBEsol+U DFPT permittivity and Born charges with their ground state (20 atoms, 72 k-points, spin-polarised): 4.3 min on 16 vCPUs (AMD EPYC).", "phonopy, phonon spectrum and thermal properties from given force constants (10 atoms): 3 s on 4 vCPUs (AMD EPYC).", "phonopy, phonon density of states from given force constants (10 atoms): 2 s on 4 vCPUs (AMD EPYC).", "Together these used 22 vCPU-hours."]}}